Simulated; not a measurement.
{"formula": "PtAs2", "space_group": "Pa-3", "property": "relaxed structure and ground state", "method": {"name": "r²SCAN", "program": "ABINIT 10.8.3", "in_general": "The crystal is relaxed with density functional theory in ABINIT, a plane-wave PAW code, using r²SCAN, a meta-GGA functional, with spin. DFT starts from a learned potential's guess (PET-MAD or PET-OMat) where that lies near the starting structure, and from the starting structure too where the guess goes far. A few collinear magnetic orders are tried wherever a moment survives, and the relaxation keeps the starting symmetry unless such an order lowers it. All this is at 0 K, for perfectly ordered crystals, without zero-point energy, spin–orbit coupling, a Hubbard U or long-range dispersion forces. ABINIT's PAW files are the JTH set, which was made with PBE."}, "values": {"volume_Å3_per_atom": 18.08, "density_g_per_cm3": 10.56, "formation_energy_eV_per_atom": -0.589, "band_gap_eV": 0.32, "least_direct_gap_eV": 1.08, "magnetic_order": "none"}, "structure": {"cell": {"a": 6.009}, "sites": [["Pt", "4a", 0, 0, 0], ["As", "8c", 0.384, 0.384, 0.384]], "relaxed_in": "r²SCAN", "starting_structure": "a measured one from the Crystallography Open Database", "before_relaxation": {"space_group": "Pa-3", "cell": {"a": 5.967}, "sites": [["Pt", "4a", 0, 0, 0], ["As", "8c", 0.383, 0.383, 0.383]]}}, "measured": ["Measured at an unlisted temperature: a = 5.967 Å (Stassen and Heyding, Canadian Journal of Chemistry, 1968; COD 9012408). The relaxed volume is 2.1% larger. In the measured cell, the relaxed fractional coordinates put every atom within 0.01 Å of its measured place."], "notes_on_the_results": {"notes": ["Relaxed PtAs₂: space group Pa-3, 12 atoms in the primitive cell, 18.08 Å³ per atom, 10.56 g/cm³", "Neighbours: Pt has 6 As at 2.51 Å [PtAs₆ octahedron, angles 86 to 94°]. As has 1 As at 2.41 Å and 3 Pt at 2.51 Å.", "Formation energy: −0.589 eV per atom, from fcc Pt (space group Fm-3m) and black As (space group Cmce, not its usual form).", "Magnetism: no moments survive from a start with parallel spins.", "Band gap (r²SCAN): 0.32 eV, indirect, from a point near k = (0.37, 0.37, 0) to R. The least direct gap is 1.08 eV, at R. Here k is in the reciprocal axes of the conventional cell."]}, "run_times": {"this_calculation": ["ABINIT, r²SCAN single point, 3 runs (12 atoms): from 2.3 min (3×3×3 k-mesh, spin-polarised, light settings) to 2.9 min (128 k-points) on 16 vCPUs (AMD EPYC), summing to 7.9 min.", "The learned potential PET-OMat, finite-difference Hessian to precondition DFT's relaxation (12 atoms): 8 s on 4 vCPUs (AMD EPYC).", "ABINIT, r²SCAN relaxation (12 atoms, 54 k-points, 2 steps): 5.0 min on 16 vCPUs (AMD EPYC).", "ABINIT, r²SCAN single point with band energies (12 atoms, 5×5×5 k-mesh, bands at 122 k-points): 8.0 min on 16 vCPUs (AMD EPYC).", "Together these used 5.6 vCPU-hours."]}}